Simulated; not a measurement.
{"formula": "CrGe", "space_group": "Amm2", "property": "relaxed structure and formation energy", "method": {"name": "r²SCAN", "program": "dft", "known_error": "On magnetic metals in our tests, it missed measured formation enthalpies by 0.08 eV per atom and volumes by 2% on average. Its competing phases and elements may have used any of our builds. Put on one zero, their energies agreed within 0.13 meV per atom in nine of ten, but about one magnetic run in fifty ended in another state."}, "notes": ["A learned potential took the relaxation's first steps, and DFT finished it. No distortion of lower symmetry was looked for, except any that an order of spins or orbitals brings, so the crystal may be unstable against one.", "The hull is built from a list of measured and predicted phases of these elements, in the same method. Most of those were relaxed by a learned potential and then loosely by DFT, which in a few left the potential's cell as it was.", "In our tests the cohesive energies of 22 transition metals missed by 0.4 eV per atom on average, and a compound carries its elements' errors in proportion.", "The states at the Fermi level are averaged over about 0.1 eV.", "A label such as Cr1 counts that element's sites, in the structure's order.", "r²SCAN puts the magnetic metals Cr, Fe and Co too low in energy beside many of their compounds, so one that has been made can seem unstable, most of all where that element is among its competing phases. In our tests, the formation energies of CoSb, Co₂P, Zr₂Co, HfCo₂, FeGe, FeSi and Cr₃Si lay about 0.1 to 0.2 eV per atom above measured ones, but those of Pt's alloys with Cr or Fe (CrPt₃, FePt, FePt₃ and Fe₃Pt) lay about as far below.", "r²SCAN can give a metal moments that are too large, or that the real one lacks, and can choose the wrong order."], "caution": "Some of these results are doubtful; see the notes after them.", "structure": {"cell": {"a": 4.158, "b": 9.142, "c": 5.114}, "sites": [["Cr", "2a", 0, 0, 0], ["Cr", "4d", 0, 0.2426, 0.217], ["Ge", "2a", 0, 0, 0.5029], ["Ge", "4e", 0.5, 0.1634, 0.9613]], "relaxed_in": "r²SCAN", "before_relaxation": {"source": "a calculated one from the Alexandria database", "space_group": "P6/mmm", "cell": {"a": 5.022, "c": 4.165}, "sites": [["Cr", "3f", 0.5, 0, 0], ["Ge", "1a", 0, 0, 0], ["Ge", "2d", "1/3", "2/3", 0.5]]}}, "values": {"formation_energy_eV_per_atom": 0.047, "energy_above_hull_meV_per_atom": 57, "cohesive_energy_eV_per_atom": 3.64, "band_gap_eV": 0.0, "states_at_fermi_level_per_eV_per_atom": 0.55, "unenhanced_sommerfeld_coefficient_mJ_per_K2_per_mol_of_atoms": 1.3, "density_g_per_cm3": 6.39, "volume_Å3_per_atom": 16.2, "magnetic_order": "antiferromagnetic", "kind_of_order_is_decided_in_this_method": false, "net_moment_μB_per_formula_unit": 0.0, "dimensions_of_bonding": 3, "is_polar": true, "nearest_neighbours_Å": {"Cr–Cr": 2.48, "Cr–Ge": 2.54}, "neighbours": {"Cr1": "4 Cr (2 at 2.48 and 2 at 2.76 Å) and 6 Ge (1 at 2.54 and 5 at 2.57 Å)", "Cr2": "4 Cr (1 at 2.48, 2 at 2.56 and 1 at 2.76 Å) and 6 Ge at 2.56 to 2.66 Å", "Ge1": "6 Cr at 2.54 to 2.66 Å", "Ge2": "6 Cr (2 at 2.56 and 4 at 2.57 Å) and 3 Ge (1 at 2.99 and 2 at 3.01 Å)"}, "lowest_mixture_of_other_formulas": [{"formula": "Cr5Ge3", "space_group": "I4/mcm", "share_of_atoms": 0.8, "formation_energy_eV_per_atom": -0.012, "structure_is_from": "the Materials Project"}, {"formula": "Ge", "share_of_atoms": 0.2}], "energy_above_that_mixture_meV_per_atom": 57}, "notes_on_the_results": {"notes": ["The crystal's relaxation began in space group P6/mmm with 6 atoms in the primitive cell, and didn't keep that symmetry.", "The formation energy is relative to antiferromagnetic bcc Cr and diamond Ge.", "Another structure of this formula, one from the Materials Project in space group P2_13, lies 12 meV per atom above the crystal.", "The magnetic order is undecided, since the lowest states are too close to rank with confidence.", "A non-collinear magnetic order, of which none was calculated, is likely to be lower."]}, "run_times": {"relaxation_and_ground_state": ["The learned potential PET-OMat, first guess at the structure, which DFT may not use (6 atoms): 9 s on 4 vCPUs (AMD EPYC).", "r²SCAN single point, 19 runs: from 7 s (6 atoms, 150 k-points, spin-polarised) to 33 s (6 atoms, 864 k-points, spin-polarised) on 4 vCPUs (AMD EPYC), summing to 5.7 min.", "r²SCAN single point, 12 runs (spin-polarised): from 9 s (12 atoms, 320 k-points, light settings) to 28 s (12 atoms, 600 k-points) on 16 vCPUs (AMD EPYC), summing to 3.0 min.", "r²SCAN relaxation, 6 runs (spin-polarised): from 8 s (6 atoms, 360 k-points, 4 steps) to 32 s (12 atoms, 240 k-points, 8 steps) on 16 vCPUs (AMD EPYC), summing to 85 s.", "r²SCAN relaxation, 4 runs (6 atoms, 441 k-points, spin-polarised): from 21 s (5 steps) to 35 s (7 steps) on 4 vCPUs (AMD EPYC), summing to 1.8 min.", "r²SCAN single point with band energies (12 atoms, 600 k-points, bands at 210 k-points, spin-polarised): 64 s on 16 vCPUs (AMD EPYC).", "Together these used 2.0 vCPU-hours."]}}